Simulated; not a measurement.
{"formula": "SrTiV2O8", "space_group": "C2/c", "property": "spin–orbit splittings at the band edges", "method": {"name": "r²SCAN with spin–orbit coupling", "program": "dft", "known_error": "In our tests on 11 semiconductors with no atom heavier than tellurium, r²SCAN's split-off energies were typically 5% under the measured ones (in Carrier and Wei, arXiv:cond-mat/0403409), while its gaps are usually too narrow, and its spin splittings have had only one test against measurement (Sakano et al., arXiv:1205.3005)."}, "notes": ["The bands, and so the gap, were made self-consistent with spin–orbit coupling, with no atom moved.", "The crystal has an inversion, which with time reversal keeps every level twofold, so no band's spins are split.", "Coordinates of k are in the reciprocal axes of the conventional cell.", "The remaining notes are on the crystal's structure and ground state.", "In our tests on thirteen oxides of pentavalent V, the gap in r²SCAN was from 13% narrower than the measured one to 30% wider, and more often wider."], "values": {"r²SCAN_gap_without_the_coupling_eV": 2.84, "r²SCAN_gap_with_the_coupling_eV": 2.84, "valence_top_at": "near k = (0.58, 0, 0.25)", "conduction_bottom_at": "Γ", "valence_spin_splitting_meV": 0, "valence_spin_splitting_coefficient_α_eV_Å": 0, "conduction_spin_splitting_meV": 0, "conduction_spin_splitting_coefficient_α_eV_Å": 0}, "structure": {"cell": {"a": 16.464, "b": 5.579, "c": 8.578, "beta": 119.74}, "sites": [["Sr", "4e", 0, 0.6674, 0.25], ["Ti", "4c", 0.25, 0.25, 0], ["V", "8f", 0.1427, 0.2296, 0.2613], ["O", "8f", 0.0376, 0.2829, 0.0904], ["O", "8f", 0.1402, 0.0486, 0.8536], ["O", "8f", 0.1661, 0.4703, 0.4082], ["O", "8f", 0.2229, 0.2248, 0.1923]], "relaxed_in": "r²SCAN", "starting_structure": "a guess, made by putting other elements into another crystal's structure, and relaxing or resizing it with learned potentials"}, "ground_state": {"method": "r²SCAN", "program": "dft", "energy_above_hull_meV_per_atom": 0, "magnetic_order": "none"}, "notes_on_the_results": {"notes": ["Without the coupling, neither edge is a threefold level that lies clear of the other bands, so no split-off energy is given."]}, "run_times": {"this_property": ["r²SCAN+SOC single point with band energies (24 atoms, 24 k-points, with a search for the band edges over many further k-points): 25 s on 16 vCPUs (AMD EPYC)."]}}